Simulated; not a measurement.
{"formula": "Cu2ZnGeS4", "space_group": "Pmn2_1", "property": "infrared spectrum", "method": {"name": "r²SCAN, from the harmonic vibrations at Γ and the Born charges", "program": "dft", "known_error": "In our tests of r²SCAN on 200 measured infrared and Raman lines of 41 crystals, half of the frequencies were within 1.6% and nine in ten within 7%, soft ones worst, but no intensity was compared with a measurement."}, "notes": ["By symmetry, the optical modes are 10A2, seen in Raman spectra alone; and 13A1 + 9B1 + 13B2, seen in both Raman and infrared spectra.", "Only a few kinds of bond are examined in naming a mode's motion, so it may also stretch others.", "The lines are at their harmonic, transverse frequencies. Stability away from Γ wasn't calculated. Intensities are areas, averaged over directions and for a mole of the formula as it's written. A relative one has the largest as 100, and is null where symmetry forbids the line. Brackets give the direction of the field that is absorbed. Only the main shares of the kinetic energy are given.", "The remaining notes are on the crystal's structure and ground state.", "A real form can lie above another if it is made at high pressure or temperature. DFT can also misrank two forms, as r²SCAN puts rutile above anatase, and hcp Co above bcc.", "r²SCAN puts Cu's and Ag's filled d levels too high, so such a compound's gap is typically 0.6 to 1.1 eV too narrow, and can close."], "caution": "Some of these results are doubtful; see the notes after them.", "values": {"infrared_active_lines": 35, "strongest_line_cm-1": 359, "its_intensity_km_per_mol": 236, "total_intensity_km_per_mol": 1551, "highest_polar_longitudinal_frequency_cm-1": 397, "lines": [{"frequency_cm-1": 63, "symmetry": "A2", "relative_intensity": null, "raman_active": true, "kinetic_energy": "Cu 78%, S 22%"}, {"frequency_cm-1": 70, "symmetry": "A2", "relative_intensity": null, "raman_active": true, "kinetic_energy": "Zn 47%, Ge 27%, S 25%"}, {"frequency_cm-1": 74, "symmetry": "A1 (∥ c)", "relative_intensity": 0, "raman_active": true, "kinetic_energy": "Cu 50%, S 22%, Zn 20%"}, {"frequency_cm-1": 81, "symmetry": "B1 (∥ a)", "relative_intensity": 3, "raman_active": true, "kinetic_energy": "Cu 44%, Zn 33%, S 15%"}, {"frequency_cm-1": 87, "symmetry": "A2", "relative_intensity": null, "raman_active": true, "kinetic_energy": "Cu 85%"}, {"frequency_cm-1": 87, "symmetry": "B1 (∥ a)", "relative_intensity": 0, "raman_active": true, "kinetic_energy": "Cu 85%"}, {"frequency_cm-1": 91, "symmetry": "B2 (∥ b)", "relative_intensity": 0, "raman_active": true, "kinetic_energy": "Zn 44%, Cu 38%, S 16%"}, {"frequency_cm-1": 93, "symmetry": "A1 (∥ c)", "relative_intensity": 0, "raman_active": true, "kinetic_energy": "Cu 39%, Zn 35%, S 18%"}, {"frequency_cm-1": 101, "symmetry": "B2 (∥ b)", "relative_intensity": 0, "raman_active": true, "kinetic_energy": "Cu 43%, Ge 30%, S 20%"}, {"frequency_cm-1": 103, "symmetry": "A2", "relative_intensity": null, "raman_active": true, "kinetic_energy": "Cu 83%"}, {"frequency_cm-1": 113, "symmetry": "A1 (∥ c)", "relative_intensity": 1, "raman_active": true, "kinetic_energy": "Zn 33%, Cu 27%, Ge 27%"}, {"frequency_cm-1": 113, "symmetry": "B2 (∥ b)", "relative_intensity": 0, "raman_active": true, "kinetic_energy": "Zn 41%, Cu 34%"}, {"frequency_cm-1": 114, "symmetry": "B1 (∥ a)", "relative_intensity": 0, "raman_active": true, "kinetic_energy": "Cu 78%"}, {"frequency_cm-1": 119, "symmetry": "A1 (∥ c)", "relative_intensity": 0, "raman_active": true, "kinetic_energy": "Cu 47%, Zn 25%, Ge 20%"}, {"frequency_cm-1": 144, "symmetry": "B2 (∥ b)", "relative_intensity": 0, "raman_active": true, "kinetic_energy": "Cu 65%, Zn 30%"}, {"frequency_cm-1": 153, "symmetry": "B2 (∥ b)", "relative_intensity": 3, "raman_active": true, "kinetic_energy": "Cu 43%, Ge 35%, S 15%"}, {"frequency_cm-1": 163, "symmetry": "A2", "relative_intensity": null, "raman_active": true, "kinetic_energy": "Zn 37%, Ge 35%, S 19%"}, {"frequency_cm-1": 165, "symmetry": "A1 (∥ c)", "relative_intensity": 2, "raman_active": true, "kinetic_energy": "Cu 45%, Ge 25%, Zn 17%"}, {"frequency_cm-1": 171, "symmetry": "B1 (∥ a)", "relative_intensity": 8, "raman_active": true, "kinetic_energy": "Zn 36%, Ge 27%, Cu 25%"}, {"frequency_cm-1": 175, "symmetry": "A1 (∥ c)", "relative_intensity": 0, "raman_active": true, "kinetic_energy": "Cu 42%, Ge 29%, Zn 18%"}, {"frequency_cm-1": 183, "symmetry": "B2 (∥ b)", "relative_intensity": 0, "raman_active": true, "kinetic_energy": "Ge 36%, Cu 30%, Zn 19%"}, {"frequency_cm-1": 245, "symmetry": "A2", "relative_intensity": null, "raman_active": true, "kinetic_energy": "S 78%, Cu 22%", "motion": "stretches Cu–S"}, {"frequency_cm-1": 250, "symmetry": "B1 (∥ a)", "relative_intensity": 51, "raman_active": true, "kinetic_energy": "S 74%, Cu 20%", "motion": "stretches Cu–S"}, {"frequency_cm-1": 263, "symmetry": "A1 (∥ c)", "relative_intensity": 73, "raman_active": true, "kinetic_energy": "S 77%", "motion": "stretches Cu–S"}, {"frequency_cm-1": 270, "symmetry": "A2", "relative_intensity": null, "raman_active": true, "kinetic_energy": "S 85%"}, {"frequency_cm-1": 273, "symmetry": "B2 (∥ b)", "relative_intensity": 0, "raman_active": true, "kinetic_energy": "S 90%", "motion": "stretches Cu–S"}, {"frequency_cm-1": 276, "symmetry": "B1 (∥ a)", "relative_intensity": 23, "raman_active": true, "kinetic_energy": "S 90%", "motion": "stretches Cu–S"}, {"frequency_cm-1": 281, "symmetry": "A2", "relative_intensity": null, "raman_active": true, "kinetic_energy": "S 85%", "motion": "stretches Cu–S"}, {"frequency_cm-1": 287, "symmetry": "A1 (∥ c)", "relative_intensity": 46, "raman_active": true, "kinetic_energy": "S 83%"}, {"frequency_cm-1": 288, "symmetry": "B1 (∥ a)", "relative_intensity": 35, "raman_active": true, "kinetic_energy": "S 93%", "motion": "stretches Cu–S"}, {"frequency_cm-1": 291, "symmetry": "B2 (∥ b)", "relative_intensity": 40, "raman_active": true, "kinetic_energy": "S 84%", "motion": "stretches Cu–S"}, {"frequency_cm-1": 306, "symmetry": "A1 (∥ c)", "relative_intensity": 1, "raman_active": true, "kinetic_energy": "S 88%"}, {"frequency_cm-1": 308, "symmetry": "B1 (∥ a)", "relative_intensity": 13, "raman_active": true, "kinetic_energy": "S 87%", "motion": "stretches Cu–S"}, {"frequency_cm-1": 309, "symmetry": "B2 (∥ b)", "relative_intensity": 21, "raman_active": true, "kinetic_energy": "S 84%"}, {"frequency_cm-1": 310, "symmetry": "A2", "relative_intensity": null, "raman_active": true, "kinetic_energy": "S 91%", "motion": "stretches Cu–S"}, {"frequency_cm-1": 315, "symmetry": "B2 (∥ b)", "relative_intensity": 30, "raman_active": true, "kinetic_energy": "S 83%"}, {"frequency_cm-1": 319, "symmetry": "A1 (∥ c)", "relative_intensity": 17, "raman_active": true, "kinetic_energy": "S 85%"}, {"frequency_cm-1": 339, "symmetry": "A1 (∥ c)", "relative_intensity": 0, "raman_active": true, "kinetic_energy": "S 99%", "motion": "stretches Ge–S"}, {"frequency_cm-1": 348, "symmetry": "B2 (∥ b)", "relative_intensity": 10, "raman_active": true, "kinetic_energy": "S 99%"}, {"frequency_cm-1": 359, "symmetry": "B1 (∥ a)", "relative_intensity": 100, "raman_active": true, "kinetic_energy": "S 74%, Ge 26%", "motion": "stretches Ge–S"}, {"frequency_cm-1": 362, "symmetry": "A2", "relative_intensity": null, "raman_active": true, "kinetic_energy": "S 71%, Ge 29%", "motion": "stretches Ge–S"}, {"frequency_cm-1": 373, "symmetry": "A1 (∥ c)", "relative_intensity": 6, "raman_active": true, "kinetic_energy": "S 73%, Ge 27%", "motion": "stretches Ge–S"}, {"frequency_cm-1": 376, "symmetry": "B2 (∥ b)", "relative_intensity": 10, "raman_active": true, "kinetic_energy": "S 71%, Ge 28%", "motion": "stretches Ge–S"}, {"frequency_cm-1": 377, "symmetry": "A1 (∥ c)", "relative_intensity": 93, "raman_active": true, "kinetic_energy": "S 77%, Ge 23%", "motion": "stretches Ge–S"}, {"frequency_cm-1": 385, "symmetry": "B2 (∥ b)", "relative_intensity": 69, "raman_active": true, "kinetic_energy": "S 74%, Ge 26%", "motion": "stretches Ge–S"}]}, "structure": {"cell": {"a": 7.414, "b": 6.482, "c": 6.17}, "sites": [["Cu", "4b", 0.2492, 0.17, 0], ["Zn", "2a", 0, 0.3437, 0.4924], ["Ge", "2a", 0, 0.6672, 0.9924], ["S", "2a", 0, 0.341, 0.8723], ["S", "2a", 0, 0.678, 0.3571], ["S", "4b", 0.2441, 0.8379, 0.8686]], "relaxed_in": "r²SCAN", "starting_structure": "a calculated one from the Materials Project"}, "ground_state": {"method": "r²SCAN", "program": "dft", "energy_above_hull_meV_per_atom": 6, "magnetic_order": "none"}, "notes_on_the_results": {"notes": ["The second strongest line, at 377 cm⁻¹, is 93% as strong as the strongest, so a small error could make them change places.", "The Born charges, as means over directions and each element's atoms, are 0.59 for Cu, 2.07 for Zn, 2.83 for Ge and −1.52 for S. A line's dipole needn't follow from the mean Born charges, since their principal values run from −2.58 to −0.80 for S.", "The remaining notes are on the crystal's structure and ground state.", "The crystal lies 6 meV per atom above another structure of this formula, one from our own calculations in space group I-4."]}, "run_times": {"this_property": ["r²SCAN DFPT Γ-point phonons, permittivity and Born charges with their ground state (16 atoms, 96 k-points, 294-point k-mesh for the density and further k-points of its own for the field's response): 3.4 min on 16 vCPUs (AMD EPYC)."]}}